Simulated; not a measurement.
{"formula": "Ba2SrWO6", "space_group": "I4/m", "property": "orbital make-up of the electronic states", "method": {"name": "r²SCAN, with Löwdin's projections of the states", "program": "our DFT code", "known_error": "In our tests on 61 crystals, our DFT code and VASP agreed within 0.05 eV on a centre and 1 point on a share nine times in ten, but another choice of orbitals often changes a share by 10 to 60% of itself, and typically moves a centre by 0.1 eV, or by 0.3 for an early metal's d and 0.7 for a metal's p."}, "notes": ["Our DFT code projects the states on free atoms' orbitals, made orthogonal by Löwdin's method, and our own script averages over energy, so counts and shares are approximate.", "A shell's centre is the mean energy of the middle 80% of its filled states, over all its element's atoms, and its marks are the means around their 10% and 90% points. Its count includes its share of the bonds, so a formally empty shell has one too.", "What a shell has below the lowest energy that is counted, as in the 2s bands of N, O and F, is left out, so its count can be short.", "Energies are from the valence-band top, and states are counted down to −12 eV, or −17 for Ba 5p. A shell may have gaps between its marks, so its centre is a mean and needn't be a level. Weight in a distant band can pull a mark far out, and the centre too.", "The shares of the highest filled and the lowest empty state are means over any states that are degenerate with them. Those within 0.3 eV can differ, since a flatter band nearby can outweigh that state.", "The rest of the states lies in shells that aren't named, such as most elements' outer s, or in no orbital, as between the atoms. Most metals' empty p shells aren't projected on, so their neighbours' counts and shares take in part of that weight.", "The empty d shells of Ba and Sr are projected on for the shares, and not for the counts.", "The d shells of Ba and Sr are wide enough to take in part of the neighbours' states, so their weight in the filled states can be too high.", "These states are calculated without spin–orbit coupling, which would split Ba 5p and W 5d.", "The remaining notes are on the crystal's structure and ground state.", "In a wide-gap oxide of Ti, V, Nb, Ta, Mo or W, the gap in r²SCAN is typically 0 to 15% below the measured edge of absorption, by our tests."], "values": {"filled_shells": {"Ba 5p": {"electrons_per_atom": 5.9, "centre_eV": -10.76, "lower_mark_eV": -11.0, "upper_mark_eV": -10.3}, "W 5d": {"electrons_per_atom": 3.0, "centre_eV": -3.68, "lower_mark_eV": -4.1, "upper_mark_eV": -3.4}, "O 2p": {"electrons_per_atom": 5.1, "centre_eV": -1.65, "lower_mark_eV": -3.8, "upper_mark_eV": -0.3}}, "shares_within_0.3_eV_of_the_valence_band_top_percent": {"O 2p": 95, "Ba 5d": 2, "Sr 4d": 1, "the rest": 2}, "shares_within_0.3_eV_of_the_conduction_band_bottom_percent": {"W 5d": 60, "O 2p": 13, "Sr 4d": 12, "Ba 5d": 12, "the rest": 3}, "shares_of_the_highest_filled_state_percent": {"O 2p": 96, "Ba 5d": 1, "the rest": 3}, "shares_of_the_lowest_empty_state_percent": {"W 5d": 61, "Sr 4d": 15, "Ba 5d": 13, "O 2p": 8, "the rest": 3}}, "structure": {"cell": {"a": 6.028, "c": 8.701}, "sites": [["Ba", "4d", 0, 0.5, 0.25], ["Sr", "2a", 0, 0, 0], ["W", "2b", 0, 0, 0.5], ["O", "4e", 0, 0, 0.2779], ["O", "8h", 0.227, 0.3337, 0]], "relaxed_in": "r²SCAN", "starting_structure": "a calculated one from the Open Quantum Materials Database"}, "ground_state": {"method": "r²SCAN", "program": "our DFT code", "energy_above_hull_meV_per_atom": 0, "magnetic_order": "none"}, "notes_on_the_results": {"notes": ["The highest energy at which Ba 5p holds most of the states is −10.53 eV, and the next band begins 6.25 eV above that."]}, "run_times": {"this_property": ["Our DFT code, r²SCAN single point with density of states, 2 runs (10 atoms, 6×6×6 k-mesh, 13×13×13 k-mesh for the density of states): 18 to 20 s each on 16 vCPUs (AMD EPYC).", "Of these, the runs added for the analysis of the shells (methods run: r²SCAN) used 5.3 vCPU-minutes.", "Of these, the runs added for the analysis of the band edges (methods run: r²SCAN) used 4.8 vCPU-minutes.", "A calculation may also rest on runs that weren't added for it."]}}